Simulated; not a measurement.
{"formula": "BiBO3", "space_group": "P2_1/c", "property": "Raman spectrum", "method": {"name": "harmonic modes at Γ, from force constants, Born charges and Raman tensors by perturbation theory in r²SCAN, with Placzek's formula for a powder's areas at 532 nm and 300 K, off resonance", "program": "The DFT code, with our own scripts for the modes, their symmetries and their areas", "known_error": "In our tests on 40 insulators, half of 110 measured Raman lines were met within 1.4%, and nine in ten within 7%; the line of largest area was the one that is measured strongest in 8 of 10 crystals (whose spectra we took from memory), and no efficiency was set against a measured one."}, "notes": ["Strongest means of largest area. Widths aren't calculated, and a narrow line may stand taller.", "Only a few kinds of bond are examined in naming a mode's motion, so it may also stretch others.", "The vibrations are calculated without spin–orbit coupling, which can shift them with such heavy atoms.", "The remaining notes are on the crystal's structure and ground state.", "With spin–orbit coupling a gap in r²SCAN is usually too narrow, so it needn't be nearer the real one than the gap without."], "caution": "Some of these results are doubtful; see the notes after them.", "values": {"lines_allowed_by_symmetry": 30, "strongest_line_cm-1": 88, "strongest_line_percent_of_area": 21, "strongest_line_efficiency_1e-9_per_cm_per_sr": 360, "total_efficiency_1e-9_per_cm_per_sr": 1700, "lines": [{"frequency_cm-1": 56, "symmetry": "Ag", "area_percent_of_strongest": 7, "kinetic_energy_and_motion": "Bi 93%"}, {"frequency_cm-1": 61, "symmetry": "Bg", "area_percent_of_strongest": 7, "kinetic_energy_and_motion": "Bi 75%, O 23%"}, {"frequency_cm-1": 88, "symmetry": "Ag", "area_percent_of_strongest": 100, "kinetic_energy_and_motion": "Bi 90%"}, {"frequency_cm-1": 93, "symmetry": "Bg", "area_percent_of_strongest": 2, "kinetic_energy_and_motion": "Bi 90%"}, {"frequency_cm-1": 99, "symmetry": "Ag", "area_percent_of_strongest": 52, "kinetic_energy_and_motion": "Bi 71%, O 25%"}, {"frequency_cm-1": 130, "symmetry": "Bg", "area_percent_of_strongest": 7, "kinetic_energy_and_motion": "Bi 73%, O 26%"}, {"frequency_cm-1": 141, "symmetry": "Ag", "area_percent_of_strongest": 8, "kinetic_energy_and_motion": "O 66%, Bi 22%; shifts BO₃ groups"}, {"frequency_cm-1": 141, "symmetry": "Bg", "area_percent_of_strongest": 6, "kinetic_energy_and_motion": "O 55%, Bi 38%"}, {"frequency_cm-1": 171, "symmetry": "Ag", "area_percent_of_strongest": 10, "kinetic_energy_and_motion": "O 87%; turns BO₃ groups"}, {"frequency_cm-1": 176, "symmetry": "Bg", "area_percent_of_strongest": 2, "kinetic_energy_and_motion": "O 87%; shifts BO₃ groups"}, {"frequency_cm-1": 203, "symmetry": "Ag", "area_percent_of_strongest": 13, "kinetic_energy_and_motion": "O 90%; turns BO₃ groups"}, {"frequency_cm-1": 228, "symmetry": "Bg", "area_percent_of_strongest": "<1", "kinetic_energy_and_motion": "O 89%"}, {"frequency_cm-1": 251, "symmetry": "Ag", "area_percent_of_strongest": 7, "kinetic_energy_and_motion": "O 89%; shifts BO₃ groups"}, {"frequency_cm-1": 286, "symmetry": "Ag", "area_percent_of_strongest": 77, "kinetic_energy_and_motion": "O 85%; stretches Bi–O"}, {"frequency_cm-1": 293, "symmetry": "Bg", "area_percent_of_strongest": 6, "kinetic_energy_and_motion": "O 87%; turns BO₃ groups"}, {"frequency_cm-1": 338, "symmetry": "Bg", "area_percent_of_strongest": 6, "kinetic_energy_and_motion": "O 87%; turns BO₃ groups"}, {"frequency_cm-1": 351, "symmetry": "Ag", "area_percent_of_strongest": 54, "kinetic_energy_and_motion": "O 88%; stretches Bi–O"}, {"frequency_cm-1": 391, "symmetry": "Bg", "area_percent_of_strongest": 2, "kinetic_energy_and_motion": "O 82%, B 15%; stretches Bi–O"}, {"frequency_cm-1": 576, "symmetry": "Ag", "area_percent_of_strongest": 14, "kinetic_energy_and_motion": "O 89%; bends BO₃ groups"}, {"frequency_cm-1": 589, "symmetry": "Bg", "area_percent_of_strongest": "<1", "kinetic_energy_and_motion": "O 89%; bends BO₃ groups"}, {"frequency_cm-1": 621, "symmetry": "Ag", "area_percent_of_strongest": 11, "kinetic_energy_and_motion": "O 92%; bends BO₃ groups"}, {"frequency_cm-1": 635, "symmetry": "Bg", "area_percent_of_strongest": 11, "kinetic_energy_and_motion": "O 87%; bends BO₃ groups"}, {"frequency_cm-1": 726, "symmetry": "Ag", "area_percent_of_strongest": "<1", "kinetic_energy_and_motion": "B 77%, O 23%; bends BO₃ groups"}, {"frequency_cm-1": 733, "symmetry": "Bg", "area_percent_of_strongest": "<1", "kinetic_energy_and_motion": "B 70%, O 30%; bends BO₃ groups"}, {"frequency_cm-1": 940, "symmetry": "Ag", "area_percent_of_strongest": 4, "kinetic_energy_and_motion": "O 100%; stretches B–O symmetrically"}, {"frequency_cm-1": 942, "symmetry": "Bg", "area_percent_of_strongest": 3, "kinetic_energy_and_motion": "O 99%; stretches B–O symmetrically"}, {"frequency_cm-1": 1218, "symmetry": "Ag", "area_percent_of_strongest": 28, "kinetic_energy_and_motion": "B 73%, O 26%; stretches B–O antisymmetrically"}, {"frequency_cm-1": 1224, "symmetry": "Bg", "area_percent_of_strongest": 5, "kinetic_energy_and_motion": "B 75%, O 24%; stretches B–O antisymmetrically"}, {"frequency_cm-1": 1232, "symmetry": "Ag", "area_percent_of_strongest": 12, "kinetic_energy_and_motion": "B 75%, O 25%; stretches B–O antisymmetrically"}, {"frequency_cm-1": 1253, "symmetry": "Bg", "area_percent_of_strongest": 19, "kinetic_energy_and_motion": "B 73%, O 27%; stretches B–O antisymmetrically"}], "optical_modes_by_where_symmetry_allows_them": {"Raman": "15Ag + 15Bg", "infrared": "14Au + 13Bu"}, "mean_electronic_permittivity": 4.2}, "structure": {"cell": {"a": 6.616, "b": 5.052, "c": 8.321, "beta": 109.25}, "sites": [["Bi", "4e", 0.2414, 0.2395, 0.1237], ["B", "4e", 0.2895, 0.7472, 0.8878], ["O", "4e", 0.1651, 0.6229, 0.4663], ["O", "4e", 0.2614, 0.0223, 0.363], ["O", "4e", 0.4296, 0.615, 0.3281]], "relaxed_in": "r²SCAN", "starting_structure": "a measured one from the Crystallography Open Database"}, "ground_state": {"method": "r²SCAN", "program": "dft", "energy_above_hull_meV_per_atom": 0, "magnetic_order": "none"}, "notes_on_the_results": {"notes": ["The line at 286 cm⁻¹ is 77% as strong as the strongest, so the calculation's error could make them change places.", "In the vibration at 88 cm⁻¹, with the largest move of an atom taken as 0.1 Å, the first-order changes of length include −0.08 to +0.08 Å for Bi–O (2.17 to 2.58 Å long, and changing most at 2.52).", "For the three strongest lines, the sites with at least 15% of the kinetic energy are: Bi (90%) in the Ag line at 88 cm⁻¹; O1 (59%) in the Ag line at 286 cm⁻¹; O3 (57%) and O2 (18%) in the Ag line at 351 cm⁻¹. An element's sites are numbered in the structure's order.", "A separate calculation of its harmonic spectrum, by frozen waves, found no imaginary mode at its own wavevectors.", "The remaining notes are on the crystal's structure and ground state.", "Without spin–orbit coupling, a wide gap in r²SCAN of an oxide of Bi is typically within about 10% of the measured edge of absorption."]}, "run_times": {"this_property": ["r²SCAN DFPT Γ-point phonons, permittivity and Born charges with their ground state (20 atoms, 36 k-points, further k-points of its own for the field's response): 41 s on 16 vCPUs (AMD EPYC).", "r²SCAN DFPT Raman tensors and χ⁽²⁾ with their ground state (20 atoms, 18 k-points, 60-point k-mesh for the density and further k-points of its own for the field's response): 74 s on 16 vCPUs (AMD EPYC).", "Together these used 31 vCPU-minutes."]}}